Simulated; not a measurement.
{"material": "amorphous Si₅₆Al₃₈Ca₆ oxide", "nominal_atomic_percent": {"Al": 13.82, "Ca": 2.18, "O": 63.64, "Si": 20.36}, "how_its_cells_were_made": "The learned potential PET-MAD-S 1.6 cooled 6 melts of about 101 atoms (starting temperature 4000 to 4200 K) at 87 to 93 K/ps, with its pressure corrected to DFT's, to 45% of their starting temperature, and then to 300 K in a few ps. VASP, in r²SCAN+rVV10 without spin, then relaxed each glass's atoms and volume at 0 K. Springs kept the hot anions from pairing. So fast a quench leaves more disorder than a real glass has, and the composition may really crystallise or unmix.", "cells": 6, "density": {"method": "The volume that VASP's r²SCAN+rVV10 gave after the learned potential's quench.", "known_error": "It was 4% from the measured density (root mean square) in 45 oxide glasses and dense films.", "g_per_cm3": 2.44}, "thermal_conductivity": {"method": "Calculated by the harmonic theory of Allen and Feldman, in r²SCAN+rVV10 without spin, by our plane-wave PAW DFT code. That relaxed each cell's atoms again at its volume, to 0.003 eV/Å, and found its force constants by perturbation theory, at 500 eV and Γ. They were interpolated to 4×4×4 wavevectors, with the long-ranged forces of the Born charges. A mode's diffusivity sums its couplings to the others by the heat flux, and we gave that sum's delta function a Gaussian's standard deviation of 1.4 to 1.5 meV, which is four spacings of the lower half of the modes. The modes have Bose–Einstein statistics, and the structure is frozen at every temperature. Anharmonicity, the long free paths of sound waves, any electrons' heat and a film's interfaces are left out.", "known_error": "It usually reads low, and it failed its check on films. For about 55 bulk oxide glasses at room temperature, it gave a median 0.8 of the measured value, and 0.65 to 1.1 for eight in ten. About a quarter of those were measured as diffusivities, which we multiplied by our own heat capacities. For 19 oxide and nitride films the median was 0.8 too, but that range was 0.5 to 1.6, and it predicted the changes between one laboratory's films no better than assuming none. In–Zn and In–Ga–Zn oxides read 0.45 to 0.75, and no oxide of Hf or Zr could be checked. Other temperatures are nearly unchecked, and the cold values can be much lower still, as Si₃N₄'s was at 100 K.", "numerical_tests": "In tests on three to fourteen oxide cells each, other k-points, a higher cutoff or HSE06 moved the value at 300 K by under 2%. Twice the atoms moved Al₂O₃'s by 2%, and SiO₂'s by −1 ± 8%. VASP's force constants, with our own sum, agreed within 3% in two cells.", "at_300_k_w_per_m_k": 0.914, "its_standard_error_over_the_cells": 0.02, "by_cell_at_300_k_w_per_m_k": {"1": 0.885, "2": 0.967, "3": 0.941, "4": 0.916, "5": 0.966, "6": 0.808}, "thermal_diffusivity_at_300_k_mm2_per_s": 0.497, "by_temperature_w_per_m_k": {"100 K": 0.434, "150 K": 0.619, "200 K": 0.749, "250 K": 0.844, "300 K": 0.914, "400 K": 1.01, "500 K": 1.07, "600 K": 1.11}}, "minimum_thermal_conductivity": {"method": "Cahill and Pohl's formula, for comparison, with the speeds of sound from Voigt's averages of VASP's r²SCAN+rVV10 elastic constants. For those a learned potential proposed how the ions follow a strain.", "known_error": "For about 75 oxides and nitrides, the value at 300 K was a median 1.0 times the measured one, and 0.7 to 1.6 for eight in ten. Such cells' Young's moduli average about a fifth under the measured ones, so the speeds are probably a tenth low.", "longitudinal_and_transverse_speeds_km_per_s": [6.13, 3.59], "at_300_k_w_per_m_k": 1.1, "at_high_temperature_w_per_m_k": 1.3}, "thermodynamics": {"method": "Our harmonic sums over the same r²SCAN+rVV10 modes of our DFT code, at constant volume.", "known_error": "They weren't checked against measurements. They leave out anharmonicity, expansion, the glass transition and the configurational entropy.", "heat_capacity_j_per_g_k": {"100 K": 0.264, "150 K": 0.42, "200 K": 0.552, "250 K": 0.662, "300 K": 0.753, "400 K": 0.887, "500 K": 0.976, "600 K": 1.04}, "vibrational_entropy_at_300_k_j_per_k_and_mole_of_atoms": 14.4, "zero_point_energy_mev_per_atom": 97.8}, "vibrations": {"method": "Our sums over the same harmonic r²SCAN+rVV10 modes and Allen–Feldman diffusivities of our DFT code, with the cells pooled. A participation ratio is 1 where all atoms share a mode's energy equally.", "known_error": "They weren't checked against measurements. In four cells of various glasses, VASP's wavenumbers agreed within about 5 cm⁻¹ (root mean square). So small a cell describes the lowest band poorly, and overstates a localised mode's participation ratio.", "columns": ["per cent of the modes", "their mean diffusivity in mm²/s", "per cent of the conductivity at 300 K", "their mean participation ratio at Γ", "per cent of the infrared intensity at Γ, by the Born charges of every cell"], "by_wavenumber_per_cm": {"0 to 100": [5.2, 0.918, 15.3, 0.4, 0.3], "100 to 200": [12.5, 0.692, 26.8, 0.46, 1.2], "200 to 300": [13.4, 0.57, 22.1, 0.48, 2.9], "300 to 400": [13.3, 0.447, 15.5, 0.48, 6.1], "400 to 500": [11.1, 0.341, 8.5, 0.46, 9.5], "500 to 600": [6.9, 0.294, 3.9, 0.37, 5.0], "600 to 700": [7.0, 0.31, 3.3, 0.33, 6.9], "700 to 800": [7.5, 0.235, 2.2, 0.27, 8.9], "800 to 900": [5.3, 0.136, 0.7, 0.15, 10.4], "900 to 1000": [4.3, 0.11, 0.3, 0.11, 13.3], "1000 to 1100": [6.9, 0.192, 0.7, 0.15, 20.6], "1100 to 1200": [5.5, 0.249, 0.6, 0.14, 13.1], "1200 to 1300": [1.0, 0.203, 0.1, 0.07, 1.9]}}, "dielectric_response": {"method": "Perturbation theory in r²SCAN+rVV10 by our DFT code, on a shifted 2×2×2 mesh, with the ions' part from the harmonic modes at Γ. One soft mode can dominate that part in a cell, so these are medians over every cell.", "known_error": "These weren't themselves checked against measurements. In 356 oxide cells both constants were a median 2% above those of a method in VASP, whose static constant erred by about 25% against measured oxides. That one was 1.6 to 1.8 times too high for five of nine films with much La or Zr, and only 0.4 to 0.6 of the four highest measured constants, those of Nb₂O₅, SrTa₂O₆, LaLuO₃ and a bismuth borate.", "electronic_dielectric_constant": 2.29, "static_dielectric_constant": 5.37, "mean_born_charges_e": {"Al": 2.65, "Ca": 2.33, "O": -1.66, "Si": 3.14}}, "run_times": ["r²SCAN+rVV10 relaxation, perturbation theory with a field and Allen–Feldman sums in our DFT code, 6 runs (99 to 102 atoms): 347 to 489 s each on 16 vCPUs (AMD EPYC)."]}